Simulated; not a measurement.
{"formula": "Nb5RuPt4", "space_group": "P4/mmm", "property": "Bader charges", "method": {"name": "r²SCAN, with Bader's analysis of the density", "program": "our DFT code", "known_error": "In our tests on over 100 crystals, our DFT code's and VASP's mean charges of an element differed by 0.01 e in the median, and by about 0.3 e at most, in perchlorates, where our DFT code's match a calculation with all the electrons."}, "notes": ["Sites are numbered by element in the order of the structure's list, and are given only where an element's atoms differ by 0.05 e or more.", "A Bader charge is not an oxidation state: in a salt it's usually smaller, and in an alloy it also counts how the atoms share the space.", "Our own script averages the atoms' charges, and gives any maximum of the density on a bond between two like atoms of a non-metal or metalloid to those atoms.", "Electrons between the atoms, as in an electride, count as an atom's unless the density has a maximum there.", "The values leave out spin–orbit coupling."], "structure": {"cell": {"a": 2.822, "c": 20.208}, "sites": [["Nb", "1a", 0, 0, 0], ["Nb", "2g", 0, 0, 0.2025], ["Nb", "2g", 0, 0, 0.4063], ["Ru", "1d", 0.5, 0.5, 0.5], ["Pt", "2h", 0.5, 0.5, 0.1013], ["Pt", "2h", 0.5, 0.5, 0.3025]], "relaxed_in": "r²SCAN", "starting_structure": "a calculated one from the Alexandria database"}, "values": {"mean_charges_e": {"Nb": 1.1, "Ru": -0.99, "Pt": -1.12}, "charges_of_unlike_sites_e": {"Nb1": 1.14, "Nb2": 1.14, "Nb3": 1.03}, "mean_basin_volumes_Å3": {"Nb": 13.3, "Ru": 17.1, "Pt": 19.3}}, "ground_state": {"method": "r²SCAN", "program": "our DFT code", "energy_above_hull_meV_per_atom": 41, "magnetic_order": "none"}, "run_times": {"this_property": ["Our DFT code, r²SCAN single point with Bader charges (10 atoms, 676 k-points): 32 s on 4 vCPUs (AMD EPYC)."]}}